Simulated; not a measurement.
{"formula": "Cu3SnS4", "space_group": "P-43m", "property": "relaxed structure and formation energy", "method": {"name": "r²SCAN", "program": "dft", "known_error": "On compounds other than oxides and halides in our tests, it missed measured formation enthalpies by 0.06 eV per atom and volumes by 1.6% on average. Its competing phases and elements may have used any of our builds. Put on one zero, their energies agreed within 0.13 meV per atom in nine of ten, but about one magnetic run in fifty ended in another state."}, "notes": ["A learned potential took the relaxation's first steps, and DFT finished it. No distortion of lower symmetry was looked for, except any that an order of spins or orbitals brings, so the crystal may be unstable against one.", "The values with spin–orbit coupling rest on a further run, with no atom moved. All the others leave it out.", "The hull is built from a list of measured and predicted phases of these elements, in the same method. Most of those were relaxed by a learned potential and then loosely by DFT, which in a few left the potential's cell as it was.", "In our tests the cohesive energies of 22 transition metals missed by 0.4 eV per atom on average, and a compound carries its elements' errors in proportion.", "The states at the Fermi level are averaged over about 0.1 eV.", "The formation energy is relative to fcc Cu, grey Sn and orthorhombic S₈."], "values": {"formation_energy_eV_per_atom": -0.433, "energy_above_hull_meV_per_atom": 0, "cohesive_energy_eV_per_atom": 3.78, "band_gap_eV": 0.0, "states_at_fermi_level_per_eV_per_atom": 0.5, "unenhanced_sommerfeld_coefficient_mJ_per_K2_per_mol_of_atoms": 1.18, "density_g_per_cm3": 4.73, "volume_Å3_per_atom": 19.21, "magnetic_order": "none", "formation_energy_with_spin_orbit_eV_per_atom": -0.432, "band_gap_with_spin_orbit_eV": 0.0, "states_at_fermi_level_with_spin_orbit_per_eV_per_atom": 0.51, "dimensions_of_bonding": 3, "is_polar": false, "nearest_neighbours_Å": {"Cu–S": 2.28, "Sn–S": 2.44}, "neighbours": {"Cu": "4 S at 2.28 Å [CuS₄ tetrahedron, angles 104 to 112°]", "Sn": "4 S at 2.44 Å [SnS₄ tetrahedron]", "S": "3 Cu at 2.28 Å and 1 Sn at 2.44 Å"}, "shortest_distances_of_other_pairs_Å": {"Cu–Cu": 3.79, "Cu–Sn": 3.79}, "lowest_mixture_of_other_formulas": [{"formula": "Cu5Sn2S7", "space_group": "C2", "share_of_atoms": 0.673, "formation_energy_eV_per_atom": -0.436}, {"formula": "Cu14Sn3S16", "space_group": "P-43n", "share_of_atoms": 0.317, "formation_energy_eV_per_atom": -0.391, "structure_is_by_analogy": true}, {"formula": "S", "share_of_atoms": 0.01}], "energy_above_that_mixture_meV_per_atom": -15}, "measured": ["Measured on Cu3SnS4 (kuramite, I-42m): density 4.56 g/cm³.", "Measured on Cu3SnS4 (kuramite, I-42m): density 4.56 g/cm³ (calculated from cell, X-ray).", "Measured on Cu3SnS4 (tetragonal, I-42m): optical gap 1.35 eV (spray pyrolysis film, optical absorption).", "Measured on Cu3SnS4 (phase not stated): optical gap 1.47 eV (film)."], "structure": {"cell": {"a": 5.356}, "sites": [["Cu", "3c", 0, 0.5, 0.5], ["Sn", "1a", 0, 0, 0], ["S", "4e", 0.2627, 0.2627, 0.2627]], "relaxed_in": "r²SCAN", "before_relaxation": {"source": "a calculated one, made by putting other elements into a structure from the Materials Project or the Crystallography Open Database and relaxing it with the learned potential PET-OMat", "space_group": "P-43m", "cell": {"a": 5.404}, "sites": [["Cu", "3c", 0, 0.5, 0.5], ["Sn", "1a", 0, 0, 0], ["S", "4e", 0.2632, 0.2632, 0.2632]]}}, "notes_on_the_results": {"notes": ["Through its 4 S, Cu shares corners with 8 Cu (Cu–S–Cu 112°) and 4 Sn. Through its 4 S, Sn shares corners with 12 Cu.", "Another structure of this formula, one from Alexandria in space group I-42m, lies 3 meV per atom below the crystal, which counts as a tie, and has nearly the same volume.", "No lower state came from starting with parallel or opposed spins."]}, "run_times": {"relaxation_and_ground_state": ["The learned potential PET-MAD, first guess at the structure, which DFT may not use (8 atoms): 10 s on 4 vCPUs (AMD EPYC).", "r²SCAN single point, 10 runs: from 4 s (8 atoms, 256 k-points, light settings) to 47 s (16 atoms, 128 k-points, spin-polarised, light settings) on 4 vCPUs, summing to 2.9 min.", "r²SCAN relaxation (8 atoms, 256 k-points, 4 steps): 12 s on 4 vCPUs (Intel Xeon 6975P-C).", "r²SCAN single point with band energies (8 atoms, 500 k-points, bands at 68 k-points): 24 s on 4 vCPUs (Intel Xeon Platinum 8488C).", "r²SCAN single point with density of states (8 atoms, 128 k-points, 1,024-point k-mesh for the density of states): 7 s on 4 vCPUs (AMD EPYC 9R45).", "r²SCAN+SOC single point with density of states (8 atoms, 128 k-points, 1,024-point k-mesh for the density of states): 27 s on 4 vCPUs (Intel Xeon 6975P-C).", "Together these used 17 vCPU-minutes."]}}